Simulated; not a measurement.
{"formula": "La3CSe2", "space_group": "Fddd", "property": "plasma frequency and Fermi velocity", "method": {"name": "r²SCAN+rVV10", "program": "The DFT code and BoltzTraP2 26.3.1", "known_error": "In our tests on 28 metals, its plasma frequencies missed the measured ones by 13% in the median and were mostly too high, most of all in the magnets Fe and FeSn, at 1.7 and 2.6 times the measured."}, "notes": ["BoltzTraP2 interpolated the bands from 3263 irreducible k-points. The sums over the Fermi surface are at 300 K, without spin–orbit coupling. The plasma frequency is Drude's, unscreened. All electrons are taken to have one mean free path λ, which isn't calculated. Correlations that make electrons heavier are left out."], "structure": {"origin_choice": 2, "cell": {"a": 8.446, "b": 11.831, "c": 24.707}, "sites": [["La", "16e", 0.3385, 0.125, 0.125], ["La", "32h", 0.1088, 0.3593, 0.2153], ["C", "16g", 0.125, 0.125, 0.0406], ["Se", "16g", 0.125, 0.125, 0.3784], ["Se", "16g", 0.125, 0.125, 0.5457]], "relaxed_in": "r²SCAN+rVV10", "starting_structure": "a calculated one from the Alexandria database"}, "values": {"plasma_frequency_eV": 2.86, "rms_fermi_velocity_1e5_m_per_s": 5.11, "resistivity_times_mean_free_path_1e-16_ohm_m2": 32.0, "lowest_plasma_frequency_eV": 2.55, "highest_plasma_frequency_eV": 3.03, "resistivity_times_mean_free_path_along_best_axis_1e-16_ohm_m2": 28.6, "resistivity_times_mean_free_path_along_worst_axis_1e-16_ohm_m2": 41.7}, "ground_state": {"method": "r²SCAN+rVV10", "program": "dft", "energy_above_hull_meV_per_atom": 5, "magnetic_order": "none"}, "notes_on_the_results": {"notes": ["The plasma frequency is 3.03 eV along b, 2.97 along a and 2.55 along c, with a root mean square of 2.86. On their own k-mesh, these sums have 0.31 states per eV and atom at the Fermi level.", "The resistivity times λ is 28.6 × 10⁻¹⁶ Ω m² along a, 28.8 along b and 41.7 along c, with a harmonic mean of 32.0."]}, "run_times": {"this_property": ["r²SCAN+rVV10 single point with band energies, 15 runs (24 atoms, 96 k-points): from 52 s (bands at 30 k-points) to 6.7 min (bands at 816 k-points) on 16 vCPUs, summing to 53 min.", "BoltzTraP2, band interpolation and Boltzmann transport, 5 runs (24 atoms, 8 bands): from 3 s (30 irreducible k-points) to 9 s (1,151 irreducible k-points) on 4 vCPUs (AMD EPYC), summing to 24 s.", "BoltzTraP2, band interpolation and Boltzmann transport (24 atoms, 8 bands, 3,263 irreducible k-points): 32 s on 32 vCPUs (Intel Xeon).", "Together these used 14 vCPU-hours."]}}